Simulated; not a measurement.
{"formula": "Bi3B5O12", "space_group": "Pnma", "property": "point defect", "of": {"defect": "Si on B's site", "site": ["B", "4c", 0.2043, 0.25, 0.9888]}, "method": {"name": "DD-RSH-CAM supercell at one k-point, with the atoms held where r²SCAN+rVV10 left them after a search in PBEsol, and corrected for its size", "program": "VASP 6.6.1, with our DFT code for the band gap and the permittivities, and pydefect 0.10.1 for the correction", "known_error": "Seventeen donors' levels were 0.19 eV from measured ones on average, but the six deeper than 0.1 eV were 0.4 off and the worst 1.7."}, "notes": ["VASP then ran DD-RSH-CAM on four of the defect's structures and on the perfect cell, with the atoms held. Those are the states that were stable in r²SCAN or might become so, and the hybrid hasn't tested any other charge. The valence-band top is the perfect cell's highest level, moved by r²SCAN's step from its k-point to the true top, and the gap of 5.9 eV is DD-RSH-CAM's by our DFT code. These values leave out spin–orbit coupling, which narrows the ground state's gap by 0.42 eV. DD-RSH-CAM's share of exact exchange falls from 100% at short range to 26% at long range, which is the inverse of the crystal's electronic permittivity, and is half way between at 0.4 Å.", "Only the nearest neighbours are listed, so longer bonds may be left out.", "In our tests on nine oxides of Zn, Cd or main-group metals, DD-RSH-CAM's gap was always wider than the measured one, by 0.7 eV on average. So this gap may be too wide, and levels may lie nearer one edge or both than is given.", "The remaining notes are on the crystal's structure and ground state.", "Without spin–orbit coupling, a wide gap in r²SCAN+rVV10 of an oxide of Bi is typically within about 10% of the measured edge of absorption.", "With spin–orbit coupling a gap in r²SCAN+rVV10 is usually too narrow, so it needn't be nearer the real one than the gap without."], "caution": "Some of these results are doubtful; see the notes after them.", "structure": {"cell": {"a": 6.524, "b": 7.714, "c": 18.446}, "sites": [["Bi", "4c", 0.0374, 0.25, 0.1857], ["Bi", "8d", 0.0136, 0.5149, 0.5968], ["B", "4c", 0.2043, 0.25, 0.9888], ["B", "4c", 0.3315, 0.25, 0.4812], ["B", "4c", 0.4352, 0.25, 0.6109], ["B", "8d", 0.1285, 0.5954, 0.2313], ["O", "4c", 0.0291, 0.25, 0.0405], ["O", "4c", 0.1378, 0.25, 0.9141], ["O", "4c", 0.1849, 0.25, 0.4265], ["O", "4c", 0.276, 0.25, 0.5532], ["O", "4c", 0.3399, 0.25, 0.1476], ["O", "4c", 0.3789, 0.25, 0.7692], ["O", "8d", 0.1126, 0.5932, 0.1569], ["O", "8d", 0.1488, 0.057, 0.2666], ["O", "8d", 0.1739, 0.5914, 0.5011]], "relaxed_in": "r²SCAN+rVV10", "starting_structure": "a calculated one from the Materials Project"}, "values": {"host_band_gap_eV": 5.91, "stable_charges": [1, -1], "transition_levels": [{"charges": "+1/-1", "above_valence_band_eV": 4.76, "below_conduction_band_eV": 1.15}]}, "ground_state": {"method": "r²SCAN+rVV10", "program": "our DFT code", "energy_above_hull_meV_per_atom": 16, "magnetic_order": "none"}, "notes_on_the_results": {"notes": ["Charges from +1 to −1 were calculated, in a supercell of 160 atoms whose images lie 10.1 Å apart. There, at one mean-value k-point, away from Γ, VASP relaxed eleven defect structures with PBEsol, and then, with r²SCAN+rVV10, the best at each charge that the defect held. A relaxation stops, often at its first step in the second functional, once it is predicted to gain under 4 meV more in the first or 8 meV in the second, and that gain is counted. One that runs out of steps may have up to 50 meV left. The size correction (after Kumagai and Oba) uses a static permittivity of 9.3 to 16.3 by axis. Of two sites it is on the one that is lowest at a charge of +1, by 0.91 eV in PBEsol. Its other charges were started only there, and on another site its levels may differ. Of the four sites that B has, only three were calculated.", "As the Fermi level rises through the gap, the defect's charge goes from +1 to −1. (+1/−1) lies 4.76 eV above the valence-band top and 1.15 eV below the conduction-band bottom. It takes more than one electron at once (negative U), and there the charge 0 lies 0.10 eV higher.", "Counting from the valence-band top, the study from r²SCAN+rVV10's energies, in HSE06's gap of 4.7 eV, has (+1/0) at 3.70 eV; (0/−1) unsettled at 4.14 eV. That puts (+1/0) 1.00 eV below HSE06's conduction-band bottom. That study's energy at a charge of 0 isn't plain r²SCAN's, whose self-interaction tends to spread a carrier. The trapped electron's energy is taken from its orbital, as calculated in the same structure without that carrier.", "At a charge of +1, it has 4 O at 1.61 Å, where B had 4 O at 1.44 to 1.49 Å. At a charge of −1, it has 4 O at 1.59 to 1.65 Å, where B had 4 O at 1.44 to 1.49 Å, and one Bi atom has moved 1.0 Å away from the defect's site.", "At a charge of −1, DD-RSH-CAM leaves a force of 1.0 eV/Å, net of any in the perfect cell, on an atom, so that state might gain up to some tenths of an eV by relaxing. With self-interaction taken out, the study in r²SCAN traps an electron 1.00 eV from the conduction-band bottom, at a charge of 0. Methods can differ by half an eV or more on such a carrier, even on one structure.", "It didn't settle on every site, so a lower one may have been missed. At a charge of −1 the extra electrons spread widely from each of the search's usual starting structures that settled in PBEsol, whose conduction band lies too low. So three distorted starting structures were relaxed again at a k-point where that band lies 0.27 eV higher. The lowest structure that kept those electrons localised was relaxed in r²SCAN+rVV10 at the usual k-point, and kept them there too.", "The remaining notes are on the crystal's structure and ground state.", "The ground state's band edges weren't searched for again with spin–orbit coupling, so its gap with that may be too wide."]}, "run_times": {"this_property": ["Our DFT code, r²SCAN DFPT permittivity and Born charges with their ground state (80 atoms, 12 k-points, further k-points of its own for the field's response): 74 s on 16 vCPUs (AMD EPYC).", "Our DFT code, RPA@r²SCAN dielectric matrix at one q-point with its ground state (80 atoms, 2 k-points, 3,872 empty bands, 100 eV screening cutoff): 14 min on 16 vCPUs (Intel Xeon).", "Our DFT code, DD-RSH-CAM single point (80 atoms, 9 k-points): 4.2 min on 32 vCPUs (Intel Xeon).", "Our DFT code, DD-RSH-CAM's screened stand-in single point with band energies (80 atoms, 9 k-points, bands at 5 k-points): 15 min on 32 vCPUs (Intel Xeon).", "Our DFT code, r²SCAN single point, 2 runs (80 atoms): 17 s (12 k-points) and 36 s (48 k-points) on 16 vCPUs (AMD EPYC).", "Our DFT code, r²SCAN single point with band energies, 3 runs (80 atoms, 12 k-points): from 23 s (bands at 7 k-points) to 51 s (bands at 22 k-points) on 16 vCPUs, summing to 1.7 min.", "Our DFT code, HSE06 single point with band energies (80 atoms, 9 k-points, bands at 5 k-points): 8.7 min on 32 vCPUs (AMD EPYC).", "Our DFT code, r²SCAN single point with band energies (80 atoms, 30 k-points, bands at 4 k-points): 28 s on 16 vCPUs (Intel Xeon Platinum 8375C).", "Our DFT code, r²SCAN DFPT Γ-point phonons, permittivity and Born charges with their ground state (80 atoms, 12 k-points, further k-points of its own for the field's response): 4.8 min on 16 vCPUs (AMD EPYC).", "pydefect, finite-size charge corrections, 22 runs: 2 to 15 s each on 4 vCPUs, summing to 1.7 min.", "Its runs, timed or not, include those on the perfect crystal, and the semilocal search for the defect's structures."]}}